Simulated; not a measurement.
{"formula": "Cd2GeSiAs4", "space_group": "I-4", "property": "band gap", "method": {"name": "HSE06, without phonons or spin–orbit coupling, but for the values that name the coupling", "program": "dft", "known_error": "In our tests on 150 semiconductors to which it gave 1 to 4 eV, HSE06 missed the measured gap by 0.3 eV on average, and was up to about 1 eV too narrow in ionic ones."}, "structure": {"cell": {"a": 5.925, "c": 11.07}, "sites": [["Cd", "2a", 0, 0, 0], ["Cd", "2c", 0, 0.5, 0.25], ["Ge", "2b", 0, 0, 0.5], ["Si", "2d", 0, 0.5, 0.75], ["As", "8g", 0.2159, 0.2557, 0.6278]], "relaxed_in": "r²SCAN+rVV10", "starting_structure": "a calculated one from the Open Quantum Materials Database"}, "values": {"band_gap_eV": 1.01, "gap_type": "direct", "valence_top_at": "Γ", "conduction_bottom_at": "Γ", "least_direct_gap_eV": 1.01, "band_gap_with_spin_orbit_eV": 0.97}, "ground_state": {"method": "r²SCAN+rVV10", "program": "dft", "energy_above_hull_meV_per_atom": 0, "band_gap_eV": 0.65, "magnetic_order": "none"}, "notes_on_the_results": {"notes": ["The gap with spin–orbit coupling is HSE06's, less the 0.04 eV that the coupling takes from the gap in r²SCAN on this structure."]}, "run_times": {"this_property": ["HSE06 single point with band energies (8 atoms, 75 k-points, bands at 2 k-points): 79 s on 16 vCPUs (Intel Xeon).", "r²SCAN single point, 2 runs (8 atoms): 6 s (4×4×4 k-mesh) and 15 s (200 k-points) on 4 vCPUs (AMD EPYC).", "r²SCAN single point with band energies, 2 runs (8 atoms, 128 k-points): 9 s (bands at 3 k-points) and 27 s (bands at 97 k-points) on 4 vCPUs (AMD EPYC).", "r²SCAN+SOC single point with band energies (8 atoms, 75 k-points, with a search for the band edges): 83 s on 16 vCPUs (AMD EPYC).", "Together these used 47 vCPU-minutes.", "Of these, the runs added for a study of the band edges with spin–orbit coupling used 26 vCPU-minutes."]}}